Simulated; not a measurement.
{"material": "amorphous SiO₂/largely crystalline HfO₂ with an oxide layer of 50% Mo and 50% Y", "family": "dipole layers between amorphous silica and largely crystalline hafnia", "design": {"dopant": "Y", "codopant": "Mo", "share": 50}, "added_cations_1e14_per_cm2": {"Mo": 3.63, "Y": 3.63}, "method": "Learned potentials made this structure. NEP89 quenched the two films, and PET-MAD relaxed them, and then, with every mass set to 25 u, melted the middle of the stack at 5000 K, held it at 3200 K for 4.5 ps, cooled it to 1400 K in 9 ps and then to 100 K, and relaxed it. r²SCAN at 500 eV (PAW, Γ point, dipole correction) then relaxed it for up to 12 steps, towards 0.12 eV/Å. Atoms tagged 0 stayed where the potentials put them, and those tagged 2 moved as one body. The undoped stacks' and crystalline oxides' values were calculated beforehand in the DFT code, with the same PAW files. A threshold shift is the vacuum step of a blank, which is the same stack with a layer of HfO₂, less this stack's.", "check_against_measurements": "This method missed its check: for six elements, differences between mean shifts were 0.32 V off, where 0.25 was allowed and predicting no change gives 0.44. That supports a large change's direction, and not its size. The other quantities are unchecked. No measured shift was compared for Mo. Measured with Y alone, in other stacks: −0.14 V for 0.1 nm of its oxide, and −0.22 V for 0.7 nm (Zheng et al., IEEE Transactions on Electron Devices, 2022).", "limits": "There is no silicon channel, gate metal or fixed charge, and the layer was put at the interface by hand. The potentials have no explicit long-range electrostatics. PET-MAD's energies favour large dipoles more than r²SCAN's do, so it probably exaggerates differences between layers. The slab's free faces can set its gap. The melt's height is fixed by an assumed volume for each oxide, which the added thickness mostly repeats.", "note": "This is one small glass. Its step scatters from glass to glass by 0.6 to 1.2 V, depending on the layer, so only the mean of many is a prediction. A state's shares are as the DFT code divides it among the atoms, and another division would give other shares.", "zero_of_the_shifts": "The blank only adds HfO₂ to HfO₂, which should shift nothing, yet its vacuum step lies 0.26 ± 0.05 V from that of the stack with no layer, for an unknown cause. So the zero of these shifts is unsure by about that much, and those from the blank were mostly more negative than the measured ones. This layer's mean shift is negative from the blank and positive from the stack with no layer, so the calculation doesn't show which way it moves a threshold.", "threshold_shift_of_all_cells_V": {"mean": -0.226, "standard_error": 0.074, "cells": 128, "mean_from_the_stack_with_no_layer": 0.039}, "r2SCAN": {"vacuum_step_hafnia_less_silica_eV": -0.917, "slab_gap_eV": 1.546, "highest_filled_state_shares": {"O": 0.94, "Si": 0.0, "Hf": 0.05, "Mo": 0.0, "Y": 0.01}, "lowest_empty_state_shares": {"O": 0.38, "Si": 0.02, "Hf": 0.0, "Mo": 0.6, "Y": 0.0}, "threshold_shift_V": -1.027, "largest_force_left_eV_per_angstrom": 0.107, "dopants": {"Mo": {"effective_coordination_number": 3.95, "oxygen_bond_angstrom": 1.795, "share_of_its_oxygens_on_Si": 0.18, "share_of_its_oxygens_on_Hf": 0.41}, "Y": {"effective_coordination_number": 5.16, "oxygen_bond_angstrom": 2.238, "share_of_its_oxygens_on_Si": 0.15, "share_of_its_oxygens_on_Hf": 0.6}}, "Si_O_Si_bridges": 45, "oxygens_on_one_Si": 6, "O_O_bonds": 0}, "structure_from_the_learned_potentials": {"cell_angstrom": [10.5, 10.5, 30.0], "elements": "O O O O O Si Si O Si Si Si Si O O O O O O Si O O O Si O Si Si O Si Si O O O O O O Si O O O O Si O O O O Si Si Si O O O Si Si Si O O O O O O O Si O O O Si O O Si Si O O Hf Hf O Hf Hf O Hf O O O O O Hf O O O O Hf O O Hf Hf Hf Hf Hf O Hf O O Hf Hf O O O O O O O O Hf O O Hf O Hf O O O O O Hf O O Hf O O O O O Hf O O O O Hf O Hf O O O Hf O Mo O O O O O O Y O O O Mo O Mo O O O Y Y O O Mo Y O O O", "tags": "11100010101011010011110001001100010111001110101101010011110111000111000021212112221112111112212111112221211122222222222121111112212221112112122211111111111111111111111111", "positions_angstrom": [[8.017, 0.82, 10.147], [1.319, 7.757, 9.855], [9.372, 7.904, 12.594], [3.056, 2.138, 5.305], [9.836, 2.84, 7.597], [6.588, 8.017, 8.554], [9.032, 6.344, 12.139], [6.633, 6.939, 7.35], [2.798, 8.223, 9.354], [5.746, 5.693, 6.862], [5.257, 1.77, 11.126], [9.728, 3.36, 6.043], [9.393, 9.175, 10.33], [1.426, 2.238, 12.03], [7.892, 8.933, 8.4], [2.556, 0.108, 11.002], [4.562, 0.267, 6.472], [6.863, 2.815, 7.538], [6.039, 6.786, 11.5], [4.058, 2.143, 12.112], [2.552, 1.66, 14.287], [6.322, 7.349, 9.993], [1.737, 2.535, 6.138], [1.404, 1.349, 7.214], [3.181, 6.99, 6.718], [0.913, 6.17, 10.032], [0.522, 5.616, 8.547], [4.098, 9.515, 7.339], [9.52, 9.373, 11.921], [4.134, 9.661, 12.992], [2.936, 9.624, 8.49], [5.341, 8.984, 8.228], [10.031, 4.957, 6.168], [0.325, 10.325, 12.073], [1.696, 6.51, 6.316], [1.179, 0.893, 11.164], [3.759, 8.379, 10.654], [4.595, 7.789, 14.869], [3.284, 7.019, 8.352], [5.412, 4.876, 8.223], [3.908, 9.816, 11.407], [0.55, 1.405, 9.75], [4.73, 5.791, 11.646], [1.871, 3.975, 6.907], [5.084, 0.213, 10.702], [6.883, 3.196, 5.943], [3.127, 5.578, 12.08], [2.742, 2.6, 12.907], [3.531, 8.483, 6.216], [6.323, 9.777, 14.592], [0.426, 2.668, 5.182], [5.301, 8.796, 13.844], [5.512, 3.273, 8.338], [0.095, 1.511, 8.17], [10.079, 5.99, 10.96], [7.487, 6.029, 11.777], [2.186, 5.413, 10.727], [2.554, 6.715, 13.021], [6.562, 4.777, 5.813], [6.571, 1.877, 12.062], [8.353, 10.365, 12.55], [8.654, 10.094, 9.222], [9.449, 0.382, 8.072], [4.343, 6.039, 6.138], [8.344, 2.953, 5.335], [7.997, 1.245, 11.727], [5.435, 2.764, 9.865], [6.006, 7.976, 12.583], [0.892, 5.282, 7.008], [4.426, 1.811, 6.096], [4.299, 2.592, 7.519], [5.72, 2.302, 5.248], [7.359, 1.895, 24.387], [0.519, 3.085, 20.66], [2.106, 0.752, 24.807], [0.359, 8.23, 20.73], [3.858, 1.902, 24.387], [5.577, 7.09, 20.939], [9.087, 0.039, 18.968], [2.103, 6.005, 24.815], [0.356, 3.155, 22.808], [9.106, 8.445, 24.756], [0.126, 6.939, 15.157], [9.136, 6.948, 20.983], [3.865, 3.004, 20.708], [5.611, 0.751, 24.81], [0.526, 4.434, 19.171], [2.152, 7.103, 20.739], [1.927, 9.195, 15.428], [7.221, 2.965, 20.597], [3.762, 9.795, 19.207], [0.353, 5.68, 23.0], [3.854, 7.155, 24.385], [7.257, 3.054, 17.203], [9.106, 9.813, 23.278], [5.484, 5.726, 19.398], [7.368, 8.093, 20.683], [5.611, 4.415, 21.014], [9.205, 5.565, 19.448], [7.992, 1.219, 17.41], [9.104, 6.003, 24.818], [0.355, 1.898, 24.388], [5.607, 9.816, 23.282], [0.25, 6.929, 19.116], [5.606, 6.007, 24.814], [2.039, 9.632, 21.135], [0.577, 9.47, 19.014], [2.153, 4.318, 21.179], [7.358, 0.43, 22.99], [5.605, 3.194, 24.762], [9.107, 3.19, 24.77], [2.105, 9.819, 23.278], [2.103, 8.446, 24.75], [0.355, 8.406, 22.798], [7.356, 7.152, 24.387], [0.355, 0.433, 22.992], [9.106, 4.562, 23.295], [7.365, 3.153, 22.809], [5.602, 8.448, 24.756], [5.625, 9.542, 21.173], [3.857, 8.407, 22.798], [7.942, 1.254, 20.155], [2.138, 5.859, 19.113], [9.244, 9.46, 17.142], [7.349, 6.475, 19.24], [2.045, 0.417, 19.417], [2.054, 6.581, 17.237], [7.361, 8.402, 22.8], [3.855, 5.68, 23.002], [10.39, 0.446, 14.949], [3.859, 0.433, 22.994], [5.606, 4.568, 23.292], [2.108, 3.193, 24.762], [0.117, 1.474, 19.463], [9.121, 4.102, 21.084], [0.091, 3.118, 14.549], [0.354, 7.154, 24.384], [3.992, 6.971, 19.028], [3.889, 8.317, 20.641], [9.105, 0.746, 24.808], [9.212, 9.525, 20.989], [7.358, 5.679, 23.001], [2.103, 4.566, 23.291], [3.858, 3.155, 22.805], [4.289, 3.245, 17.465], [9.226, 5.331, 13.468], [8.263, 4.375, 15.552], [2.924, 4.2, 13.018], [7.88, 7.395, 15.141], [2.216, 1.803, 20.872], [9.0, 2.461, 12.272], [0.355, 8.044, 17.25], [5.378, 2.325, 16.367], [9.204, 6.198, 17.244], [8.055, 2.067, 14.785], [1.569, 0.447, 15.365], [5.61, 4.668, 17.44], [9.026, 6.188, 15.468], [1.706, 0.845, 17.049], [8.134, 3.913, 18.77], [6.043, 2.616, 18.813], [5.755, 0.398, 19.437], [8.1, 10.374, 15.55], [3.735, 4.408, 19.125], [3.574, 1.93, 18.697], [9.032, 3.302, 13.981], [2.712, 6.999, 15.107], [5.449, 1.834, 21.079], [3.006, 3.794, 16.495], [7.352, 9.349, 19.119]]}, "structure_after_r2SCAN": {"cell_angstrom": [10.5, 10.5, 30.0], "elements": "O O O O O Si Si O Si Si Si Si O O O O O O Si O O O Si O Si Si O Si Si O O O O O O Si O O O O Si O O O O Si Si Si O O O Si Si Si O O O O O O O Si O O O Si O O Si Si O O Hf Hf O Hf Hf O Hf O O O O O Hf O O O O Hf O O Hf Hf Hf Hf Hf O Hf O O Hf Hf O O O O O O O O Hf O O Hf O Hf O O O O O Hf O O Hf O O O O O Hf O O O O Hf O Hf O O O Hf O Mo O O O O O O Y O O O Mo O Mo O O O Y Y O O Mo Y O O O", "tags": "11100010101011010011110001001100010111001110101101010011110111000111000021212112221112111112212111112221211122222222222121111112212221112112122211111111111111111111111111", "positions_angstrom": [[8.017, 0.871, 10.102], [1.324, 7.816, 9.82], [9.456, 8.038, 12.537], [3.056, 2.138, 5.305], [9.836, 2.84, 7.597], [6.588, 8.017, 8.554], [9.086, 6.507, 12.065], [6.633, 6.939, 7.35], [2.817, 8.238, 9.351], [5.746, 5.693, 6.862], [5.358, 1.81, 11.133], [9.728, 3.36, 6.043], [9.433, 9.268, 10.318], [1.533, 2.347, 11.94], [7.892, 8.933, 8.4], [2.674, 0.25, 10.89], [4.562, 0.267, 6.472], [6.863, 2.815, 7.538], [6.068, 6.894, 11.521], [4.164, 2.254, 12.079], [2.678, 1.86, 14.203], [6.344, 7.376, 9.992], [1.737, 2.535, 6.138], [1.404, 1.349, 7.214], [3.181, 6.99, 6.718], [0.93, 6.232, 9.994], [0.522, 5.616, 8.547], [4.098, 9.515, 7.339], [9.628, 9.508, 11.894], [4.105, 9.761, 12.968], [2.936, 9.624, 8.49], [5.341, 8.984, 8.228], [10.031, 4.957, 6.168], [0.479, 10.387, 12.02], [1.696, 6.51, 6.316], [1.281, 0.986, 11.106], [3.775, 8.437, 10.644], [4.643, 7.908, 14.837], [3.284, 7.019, 8.352], [5.412, 4.876, 8.223], [3.954, 9.886, 11.374], [0.558, 1.458, 9.734], [4.772, 5.898, 11.649], [1.871, 3.975, 6.907], [5.199, 0.243, 10.74], [6.883, 3.196, 5.943], [3.157, 5.716, 12.041], [2.839, 2.745, 12.817], [3.531, 8.483, 6.216], [6.303, 9.977, 14.509], [0.426, 2.668, 5.182], [5.305, 8.936, 13.814], [5.512, 3.273, 8.338], [0.095, 1.511, 8.17], [10.06, 6.105, 10.857], [7.524, 6.168, 11.826], [2.212, 5.503, 10.691], [2.573, 6.862, 12.952], [6.562, 4.777, 5.813], [6.683, 1.985, 12.04], [8.508, 10.554, 12.526], [8.638, 10.116, 9.208], [9.449, 0.382, 8.072], [4.343, 6.039, 6.138], [8.344, 2.953, 5.335], [8.11, 1.392, 11.648], [5.487, 2.779, 9.855], [6.017, 8.139, 12.534], [0.892, 5.282, 7.008], [4.426, 1.811, 6.096], [4.299, 2.592, 7.519], [5.72, 2.302, 5.248], [7.367, 2.625, 24.08], [0.516, 3.717, 20.364], [2.114, 1.481, 24.5], [0.361, 8.903, 20.455], [3.867, 2.632, 24.08], [5.574, 7.772, 20.652], [9.095, 0.652, 18.696], [2.112, 6.735, 24.508], [0.364, 3.885, 22.501], [9.114, 9.174, 24.449], [0.244, 7.206, 14.98], [9.12, 7.638, 20.74], [3.9, 3.686, 20.399], [5.619, 1.481, 24.503], [0.498, 5.044, 18.902], [2.156, 7.807, 20.544], [2.037, 9.477, 15.356], [7.216, 3.619, 20.33], [3.776, 10.492, 18.909], [0.362, 6.41, 22.693], [3.862, 7.885, 24.078], [7.291, 3.628, 16.982], [9.115, 10.542, 22.971], [5.488, 6.419, 19.096], [7.358, 8.769, 20.404], [5.628, 5.1, 20.699], [9.182, 6.212, 19.232], [7.993, 1.772, 17.129], [9.112, 6.733, 24.51], [0.364, 2.628, 24.081], [5.616, 10.546, 22.975], [0.258, 7.539, 18.92], [5.614, 6.737, 24.507], [2.039, 10.342, 20.829], [0.592, 10.08, 18.722], [2.162, 5.03, 20.844], [7.367, 1.16, 22.682], [5.614, 3.923, 24.455], [9.115, 3.92, 24.463], [2.114, 10.548, 22.971], [2.111, 9.176, 24.443], [0.364, 9.136, 22.49], [7.365, 7.882, 24.08], [0.364, 1.163, 22.685], [9.114, 5.292, 22.988], [7.374, 3.882, 22.502], [5.611, 9.177, 24.449], [5.631, 10.23, 20.868], [3.865, 9.137, 22.491], [7.939, 1.921, 19.84], [2.125, 6.452, 19.017], [9.221, 9.921, 16.935], [7.361, 7.16, 18.968], [2.037, 1.06, 19.099], [2.002, 7.044, 17.111], [7.369, 9.132, 22.493], [3.863, 6.409, 22.694], [10.437, 0.602, 14.747], [3.868, 1.163, 22.687], [5.614, 5.297, 22.985], [2.116, 3.922, 24.455], [0.112, 2.102, 19.184], [9.127, 4.767, 20.816], [0.191, 3.23, 14.381], [0.363, 7.884, 24.077], [3.957, 7.637, 18.785], [3.895, 9.012, 20.353], [9.113, 1.476, 24.501], [9.211, 10.22, 20.679], [7.366, 6.409, 22.694], [2.112, 5.295, 22.984], [3.866, 3.885, 22.498], [4.346, 3.948, 17.12], [9.423, 5.493, 13.333], [8.463, 4.64, 15.417], [2.987, 4.333, 12.947], [7.976, 7.591, 14.836], [2.248, 2.508, 20.504], [9.129, 2.646, 12.061], [0.393, 8.546, 16.997], [5.452, 3.016, 16.045], [9.234, 6.675, 17.075], [8.081, 2.378, 14.48], [1.608, 0.681, 15.202], [5.69, 5.332, 17.18], [9.151, 6.473, 15.314], [1.664, 1.238, 16.844], [8.097, 4.549, 18.548], [5.994, 3.25, 18.53], [5.776, 1.05, 19.118], [8.069, 10.757, 15.361], [3.775, 5.071, 18.81], [3.525, 2.655, 18.23], [9.17, 3.532, 13.758], [2.817, 6.948, 15.089], [5.438, 2.498, 20.792], [3.198, 4.684, 16.044], [7.334, 10.005, 18.825]]}, "run_times": ["melt and quench of 2 cells with the learned potential PET-MAD, 64 runs (170 atoms): 2,051 to 5,493 s each on 4 vCPUs (AMD EPYC, Intel Xeon).", "r²SCAN relaxation, 128 runs (170 atoms): 131 to 1,350 s each on 16 vCPUs (AMD EPYC, Intel Xeon).", "HSE06 single point, 4 runs (170 atoms): 487 to 845 s each on 16 vCPUs (AMD EPYC, Intel Xeon)."]}